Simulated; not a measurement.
{"formula": "Sc2Mg3Al3", "space_group": "P-6m2", "property": "orbital make-up of the electronic states", "method": {"name": "r²SCAN, with Löwdin's projections of the states", "program": "our DFT code", "known_error": "In our tests on 61 crystals, our DFT code and VASP agreed within 0.05 eV on a centre and 1 point on a share nine times in ten, but another choice of orbitals often changes a share by 10 to 60% of itself, and typically moves a centre by 0.1 eV, or by 0.3 for an early metal's d and 0.7 for a metal's p."}, "notes": ["Our DFT code projects the states on free atoms' orbitals, made orthogonal by Löwdin's method, and our own script averages over energy, so counts and shares are approximate.", "A shell's centre is the mean energy of the middle 80% of its filled states, over all its element's atoms, and its marks are the means around their 10% and 90% points. Its count includes its share of the bonds, so a formally empty shell has one too.", "Energies are from the Fermi level, and states are counted down to −17 eV. A shell may have gaps between its marks, so its centre is a mean and needn't be a level. Weight in a distant band can pull a mark far out, and the centre too.", "Densities of states are of both spins, and are converged to about 5%, except beside narrow peaks and in dips. Those at the Fermi level are averaged over about 0.1 eV, so beside a steep edge they take in its tail.", "The rest of the states lies in shells that aren't named, such as most elements' outer s, or in no orbital, as between the atoms. Most metals' empty p shells aren't projected on, so their neighbours' counts and shares take in part of that weight.", "The d shell of Sc is wide enough to take in part of the neighbours' states, so its weight in the filled states and at the Fermi level can be too high."], "values": {"filled_shells": {"Sc 3d": {"electrons_per_atom": 2.2, "centre_eV": -1.45, "lower_mark_eV": -4.0, "upper_mark_eV": -0.2}, "Al 3p": {"electrons_per_atom": 2.7, "centre_eV": -2.79, "lower_mark_eV": -6.0, "upper_mark_eV": -0.8}}, "states_at_the_fermi_level_per_eV_per_atom": 0.57, "mean_states_per_eV_per_atom_in_ranges_from_the_fermi_level": {"−1.5 to 0 eV": 0.51, "−0.3 to 0 eV": 0.53, "0 to 0.3 eV": 0.59, "0 to 1.5 eV": 0.56}, "shares_at_the_fermi_level_percent": {"Sc 3d": 46, "Al 3p": 21, "the rest": 32}, "states_at_the_fermi_level_per_eV_per_atom_of_its_element": {"Sc 3d": 1.05, "Al 3p": 0.33}}, "structure": {"cell": {"a": 6.117, "c": 4.81}, "sites": [["Sc", "1a", 0, 0, 0], ["Sc", "1d", "1/3", "2/3", 0.5], ["Mg", "3j", 0.5035, 0.4965, 0], ["Al", "3k", 0.8343, 0.1657, 0.5]], "relaxed_in": "r²SCAN", "starting_structure": "a calculated one from the Open Quantum Materials Database"}, "ground_state": {"method": "r²SCAN", "program": "our DFT code", "energy_above_hull_meV_per_atom": 105, "magnetic_order": "none"}, "notes_on_the_results": {"notes": ["Within 1.5 eV of the Fermi level the density of states, per eV and atom and averaged over about 0.1 eV, is highest (0.92) at the upper end of that range. Within 1.5 eV of the Fermi level it is lowest (0.33) at −0.45 eV."]}, "run_times": {"this_property": ["Our DFT code, r²SCAN single point with density of states (8 atoms, 392 k-points, 2,366-point k-mesh for the density of states): 64 s on 4 vCPUs (Intel Xeon)."]}}